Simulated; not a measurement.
{"material": "amorphous Sb₂₈Te₄₁S₃₁", "family": "selector and phase-change alloys", "design": {"base": "Te", "second": "S", "second_percent": 31, "third": "Sb", "third_percent": 28, "fourth": null, "fourth_percent": 0}, "nominal_atomic_percent": {"S": 31.0, "Sb": 28.0, "Te": 41.0}, "method": "One cell of this glass, which learned potentials quenched from the melt and DFT then relaxed. One cell's values scatter about the glass's. The melts were cooled under a load, which was chosen to bring six trial glasses near their measured densities. So fast a quench leaves more disorder than a real glass has, and the composition may really crystallise or unmix. The cells were relaxed in r²SCAN+rVV10 at one k-point, without spin, first by VASP and then more tightly by our DFT code, which moved this cell's atoms by up to 1.65 Å. The density, the neighbours, the spectrum and HSE06's levels are our DFT code's, of the cells as it left them. The moduli, the formation energy and any dielectric constant are VASP's, of the cells as VASP had left them. A cell counts as relaxed if no force is over 0.15 eV/Å. A learned potential proposes how the ions follow a strain or a field, and directions in which it slides are pinned. That can leave one cell's modulus a fifth too high. The moduli are Voigt's averages, an upper bound. Neighbours are counted within 0.4 Å of the sum of their covalent radii but not across four-membered rings, and their means are over the atoms. The mean bond length averages each kind of bond's median. The formation energy is from the elements' crystals and molecules, whose runs had their own cutoff and k-meshes, with no correction. The electrons' responses are plain r²SCAN's. The spectrum is our DFT code's, of independent electrons on a 2×2×2 mesh, with the empty bands raised by HSE06's shift. Tauc's line is fitted where α is 100,000 to 400,000 per cm. The index is at 1550 nm, from that spectrum alone. The index leaves out the defects' absorption, below the Tauc gap or under 0.25 eV in r²SCAN. From that cut up to the foot of the range of Tauc's fit, or to 0.2 eV above the cut if that is higher, ε₂ is capped by a curve of Tauc's form, (1 − cut/E)², which is scaled to meet the spectrum there, so that ε₂ falls to zero with no step. That shape is a choice. The cut, and the share of ε₂ that the cap keeps, are the whole glass's. A nearly gapless cell's index can be a fifth from the others'. In plain r²SCAN this cell's gap is 0.58 eV at Γ, but 0.50 eV on the spectrum's mesh, so a gap at Γ overstates its band gap.", "check_against_measurements": {"summary": "Against measurements on chalcogenide films and glasses, this method's mean error, and its root-mean-square error in a change, were: density 3% low and 4% (32 cases, and 1 with no value); Young's modulus 14% low and 20% (32 cases); index 7% high and 11% (18 cases); dielectric constant κ 4% high and 24% (8 cases, and 2 with no value); Tauc gap 22% low and 29% (27 cases). Over amorphous materials of all sorts, they were 1% high and 2% for 50 bond lengths, and 1% high and 13% for 53 coordination numbers. Between like materials the Tauc gap did no better than predicting no change. There were too few cases to judge dielectric constant κ. No formation energy or thermal conductivity was compared. The check didn't have the cap on the spectrum, or our DFT code's relaxation, spectra and levels, so the errors with those are untested.", "properties": {"density": {"bar": "met", "least_change_taken_as_resolved": "10%"}, "Young's modulus": {"bar": "missed, with an error in a change of 20%, against a bar of 13% and 44% for predicting no change", "least_change_taken_as_resolved": "22%"}, "refractive index": {"bar": "missed, with an error in a change of 11%, against a bar of 3.5% and 22% for predicting no change", "least_change_taken_as_resolved": "13%"}, "mean bond length": {"bar": "missed, with an error in a change of 2.7% among films, against a bar of 2% and 22% for predicting no change", "least_change_taken_as_resolved": "4%"}, "mean coordination number": {"bar": "missed, with an error in a change of 13% (15% among films), against a bar of 10% and 69% for predicting no change", "least_change_taken_as_resolved": "17%"}}, "failed": {"Tauc gap, between like materials": "an error in a change of 29%, against a bar of 9% and 24% for predicting no change"}}, "atoms_in_the_cell": {"S": 31, "Sb": 28, "Te": 41}, "density_g_per_cm3": 4.969, "mean_coordination": 2.42, "mean_bond_length_angstrom": 2.671, "formation_energy_ev_per_atom": -0.059, "refractive_index": 3.687, "tauc_gap_ev": 1.062, "hse06_gap_between_levels_at_gamma_ev": 0.872, "failures": ["It gave no response to a field. As VASP had left it, its gap in r²SCAN is under 0.25 eV, which is too narrow for a finite field.", "It gave no elastic constants. The learned potential, which proposes the ions' moves, kept sliding into other minima."], "structure_from_the_learned_potential": {"cubic_cell_side_angstrom": 14.485, "positions_angstrom": {"S": [[2.512, 14.133, 8.581], [9.111, 2.446, 4.531], [1.691, 10.837, 13.0], [7.573, 13.304, 13.519], [6.611, 2.247, 9.964], [1.148, 5.74, 5.859], [2.97, 10.642, 9.705], [8.402, 11.532, 2.157], [13.244, 8.803, 12.768], [8.924, 0.442, 7.397], [13.973, 10.904, 10.056], [9.503, 7.315, 9.204], [10.153, 0.279, 11.448], [9.787, 9.178, 6.063], [9.605, 3.693, 11.223], [13.543, 13.716, 12.37], [12.897, 8.139, 7.91], [1.291, 3.152, 8.45], [2.523, 11.356, 6.102], [6.372, 4.979, 4.686], [12.928, 2.625, 10.954], [4.329, 12.999, 11.79], [4.091, 7.888, 5.286], [6.9, 14.421, 4.348], [6.928, 6.925, 7.381], [0.42, 3.615, 3.177], [5.021, 11.037, 0.21], [12.2, 6.076, 10.728], [11.943, 1.721, 3.064], [1.199, 7.705, 9.939], [9.053, 3.961, 7.665]], "Sb": [[7.916, 10.999, 14.203], [12.427, 4.297, 3.407], [11.378, 8.372, 10.515], [11.091, 1.273, 5.46], [11.702, 12.935, 10.815], [8.109, 12.879, 6.069], [11.823, 8.07, 0.21], [10.761, 2.063, 9.825], [0.159, 1.202, 2.58], [11.011, 7.047, 6.394], [7.617, 2.35, 6.495], [5.096, 13.446, 14.094], [0.753, 3.161, 5.849], [0.938, 7.738, 12.984], [12.634, 1.394, 13.116], [6.529, 7.448, 5.041], [6.432, 5.086, 2.149], [7.814, 4.463, 9.751], [14.002, 6.13, 9.011], [0.821, 1.118, 9.672], [3.573, 5.448, 5.545], [4.092, 10.5, 12.307], [0.877, 9.645, 8.467], [2.793, 13.974, 6.111], [4.618, 10.527, 6.981], [8.235, 9.016, 8.001], [4.323, 2.49, 8.965], [1.438, 12.195, 10.932]], "Te": [[3.697, 2.355, 5.146], [12.413, 3.9, 6.398], [12.254, 11.764, 7.035], [3.06, 1.792, 11.471], [0.431, 6.897, 1.186], [5.674, 13.131, 7.818], [6.45, 2.092, 13.029], [4.959, 13.035, 3.559], [9.309, 8.225, 2.51], [0.482, 5.077, 11.99], [3.64, 5.3, 8.927], [0.397, 8.92, 4.784], [12.397, 5.218, 0.341], [9.33, 2.466, 0.862], [7.127, 10.052, 11.142], [3.104, 1.027, 2.483], [6.554, 4.848, 13.143], [11.671, 13.285, 0.749], [7.32, 12.577, 10.147], [2.538, 11.186, 2.114], [9.606, 5.82, 3.814], [3.191, 4.609, 12.484], [5.255, 7.305, 9.969], [9.681, 11.762, 8.675], [9.645, 7.977, 12.847], [1.838, 13.542, 0.574], [14.456, 11.12, 3.207], [6.635, 7.958, 1.624], [9.331, 13.73, 2.246], [3.161, 7.834, 1.692], [12.577, 7.514, 3.997], [0.731, 1.993, 14.171], [3.548, 5.15, 2.385], [9.18, 5.047, 14.384], [6.184, 10.677, 4.576], [4.34, 7.378, 12.659], [6.671, 1.873, 1.357], [10.772, 11.153, 13.672], [10.932, 12.75, 4.665], [0.104, 0.06, 5.398], [12.78, 14.156, 8.373]]}}, "structure_relaxed_by_dft": {"cubic_cell_side_angstrom": 14.767, "positions_angstrom": {"S": [[2.333, 14.195, 9.084], [9.054, 2.798, 4.576], [1.89, 10.845, 13.341], [7.994, 13.2, 14.018], [6.635, 2.802, 10.256], [1.28, 5.509, 6.113], [3.278, 10.831, 10.151], [8.765, 11.279, 2.298], [13.657, 8.583, 13.055], [8.995, 0.617, 7.546], [14.458, 11.091, 10.217], [10.191, 7.596, 8.609], [10.406, 0.207, 11.471], [9.166, 9.788, 5.734], [9.716, 3.587, 11.477], [13.698, 14.014, 12.544], [13.739, 8.055, 8.247], [1.026, 2.898, 8.576], [2.695, 11.393, 6.751], [6.661, 5.342, 4.75], [13.095, 2.616, 11.163], [4.76, 12.948, 12.175], [3.975, 7.729, 5.806], [6.686, 0.282, 4.896], [7.105, 7.15, 7.597], [0.394, 3.659, 3.149], [5.383, 11.115, 0.367], [12.368, 6.16, 10.766], [11.985, 2.189, 3.047], [1.372, 7.824, 10.716], [9.246, 4.013, 7.822]], "Sb": [[8.178, 10.807, 14.624], [12.817, 4.557, 3.191], [11.926, 8.474, 10.141], [11.106, 1.816, 5.389], [12.003, 13.147, 10.822], [8.007, 13.498, 6.167], [12.018, 7.634, 14.6], [10.95, 2.148, 9.932], [14.719, 1.283, 2.639], [11.315, 8.646, 5.648], [7.625, 2.402, 6.568], [5.537, 13.428, 14.458], [0.636, 3.133, 6.044], [1.08, 7.707, 13.691], [12.447, 1.273, 13.178], [6.416, 7.744, 5.335], [6.502, 5.533, 2.286], [8.215, 4.742, 9.889], [14.635, 6.036, 9.809], [0.425, 0.911, 9.867], [3.73, 5.281, 5.822], [4.239, 10.522, 12.527], [0.997, 9.455, 8.906], [3.073, 13.862, 6.7], [4.962, 10.775, 7.34], [8.445, 9.229, 8.08], [4.386, 2.609, 9.281], [1.611, 12.29, 11.242]], "Te": [[3.192, 2.035, 5.235], [12.424, 4.753, 6.009], [13.95, 12.01, 6.382], [3.249, 1.692, 11.781], [0.235, 7.501, 1.666], [5.855, 13.326, 8.341], [6.25, 3.036, 13.501], [4.397, 13.2, 3.612], [8.922, 7.536, 2.382], [0.563, 5.018, 12.701], [3.404, 5.247, 9.42], [14.503, 10.323, 4.15], [12.525, 4.675, 14.352], [9.312, 1.733, 0.294], [7.308, 9.966, 11.277], [2.839, 0.99, 2.326], [7.491, 5.62, 13.643], [11.719, 13.379, 0.418], [7.908, 12.462, 10.36], [2.837, 11.629, 1.834], [10.166, 6.229, 4.74], [3.447, 4.037, 13.193], [5.288, 7.076, 10.268], [10.003, 11.966, 8.648], [9.978, 8.139, 12.707], [1.709, 14.184, 0.052], [0.176, 12.421, 2.022], [6.183, 8.293, 1.948], [9.485, 13.581, 2.146], [2.876, 7.754, 2.447], [11.946, 9.909, 3.184], [0.256, 1.884, 14.591], [3.511, 5.09, 2.79], [9.971, 4.381, 0.85], [5.993, 11.125, 4.701], [5.254, 7.202, 13.033], [6.78, 2.069, 1.328], [10.971, 10.85, 13.831], [10.882, 13.661, 4.56], [0.516, 14.271, 5.528], [12.982, 14.466, 8.479]]}}, "structure_as_vasp_had_left_it": {"cubic_cell_side_angstrom": 14.708, "positions_angstrom": {"S": [[2.343, 14.315, 8.903], [9.155, 2.489, 4.557], [1.844, 10.858, 13.318], [7.839, 13.227, 13.933], [6.635, 2.645, 9.817], [1.248, 5.631, 5.858], [3.096, 10.85, 10.01], [8.675, 11.415, 2.331], [13.62, 8.677, 12.817], [9.022, 0.543, 7.504], [14.315, 11.217, 10.414], [9.801, 7.546, 9.053], [10.23, 0.177, 11.607], [9.495, 9.395, 5.897], [9.586, 3.78, 11.418], [13.632, 13.921, 12.465], [13.337, 8.642, 7.891], [0.931, 3.104, 8.55], [2.593, 11.695, 6.382], [6.56, 5.212, 4.897], [12.943, 2.527, 11.099], [4.673, 12.908, 12.065], [4.101, 7.94, 5.567], [6.958, 14.62, 4.396], [6.852, 7.15, 7.712], [0.493, 3.383, 3.188], [5.196, 10.98, 0.271], [12.441, 6.234, 10.417], [12.018, 1.837, 3.044], [1.232, 7.826, 9.989], [9.228, 4.134, 7.705]], "Sb": [[8.222, 10.919, 14.591], [12.809, 4.219, 3.226], [11.651, 8.555, 10.372], [11.184, 1.443, 5.433], [11.846, 13.099, 10.922], [8.097, 13.267, 6.185], [12.179, 7.581, 14.482], [10.711, 2.1, 10.061], [0.132, 0.911, 2.755], [11.113, 7.561, 6.058], [7.751, 2.469, 6.613], [5.355, 13.356, 14.4], [0.815, 3.143, 5.887], [1.239, 7.901, 13.107], [12.562, 1.276, 13.27], [6.552, 7.685, 5.336], [6.336, 5.241, 2.424], [8.006, 4.75, 9.776], [14.226, 6.484, 8.736], [0.57, 1.091, 9.853], [3.71, 5.472, 5.747], [4.262, 10.466, 12.527], [0.88, 9.919, 8.743], [3.024, 14.203, 6.472], [4.705, 10.872, 7.252], [8.288, 9.206, 8.112], [4.261, 2.657, 9.118], [1.633, 12.364, 11.325]], "Te": [[3.677, 2.331, 5.146], [12.596, 4.225, 6.044], [12.943, 12.239, 7.025], [3.188, 1.741, 11.651], [0.625, 7.756, 1.182], [5.703, 13.456, 8.075], [6.136, 2.99, 13.423], [4.892, 13.193, 3.639], [9.332, 7.864, 2.065], [0.492, 5.113, 12.407], [3.318, 5.312, 9.367], [14.607, 10.025, 5.036], [12.784, 4.735, 14.079], [9.347, 1.75, 0.148], [7.184, 9.953, 11.196], [3.004, 0.918, 2.454], [7.285, 5.512, 13.73], [11.745, 13.39, 0.727], [7.713, 12.46, 10.285], [2.782, 11.457, 2.148], [9.934, 5.949, 3.955], [3.15, 4.108, 13.113], [5.133, 7.157, 10.41], [9.882, 11.871, 8.648], [10.007, 8.064, 12.754], [1.767, 13.878, 0.346], [0.133, 11.831, 2.937], [6.467, 8.052, 2.02], [9.395, 13.692, 2.321], [3.028, 8.168, 2.416], [12.604, 8.538, 3.829], [0.43, 1.759, 14.495], [3.472, 5.308, 2.715], [9.839, 4.394, 0.557], [6.154, 10.899, 4.761], [4.843, 7.183, 13.164], [6.758, 1.867, 1.174], [11.047, 11.077, 13.988], [11.04, 13.142, 4.684], [0.287, 14.661, 5.646], [12.78, 14.591, 8.546]]}}, "run_times": ["melt and quench on a learned NEP in LAMMPS, and an anneal on PET-MAD-S 1.6, 6 runs (100 atoms): 739 to 1,071 s each on 4 vCPUs (AMD EPYC, Intel Xeon).", "r²SCAN+rVV10 relaxation in our DFT code, 6 runs (100 atoms): 64 to 264 s each on 8 vCPUs (AMD EPYC, Intel Xeon).", "r²SCAN optical spectrum and HSE06 levels in our DFT code, 6 runs (100 atoms): 102 to 127 s each on 16 vCPUs (AMD EPYC)."]}